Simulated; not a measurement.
{"formula": "Li2IrO3", "space_group": "C2/m", "property": "the optical frequencies, with the atoms that move in each", "method": {"name": "lattice dynamics at Γ, starting from the crystal as relaxed in SCAN", "program": "VASP 6.6.1", "run_in": "SCAN", "as_run": ["VASP calculated the vibrations at Γ from displacements in SCAN, for the relaxed crystal, in its magnetic order and averaged over that order's domains."], "in_general": "The harmonic frequencies at the zone centre of the primitive cell are calculated in the ground state's own method and magnetic order, for a metal or an insulator. They leave out the longitudinal shift, anharmonicity and the rest of the zone, so they can't show that a crystal is stable. Against 15 or more crystals' measurements, r²SCAN's and HSE06's highest frequency was typically 2 or 3% off, more if soft. Our DFT code gives the force constants, or VASP the forces on displaced atoms, from which our own scripts take them. The scripts impose the crystal's symmetry and the acoustic sum rule, and find the modes."}, "notes": ["VASP calculated the vibrations at Γ from displacements in SCAN, for the relaxed crystal, in its magnetic order and averaged over that order's domains."], "structure": {"cell": {"a": 5.04, "b": 8.864, "c": 5.08, "beta": 108.98}, "sites": [["Li", "2a", 0, 0, 0], ["Li", "2d", 0, 0.5, 0.5], ["Li", "4g", 0, 0.3435, 0], ["Ir", "4h", 0, 0.1699, 0.5], ["O", "4i", 0.2336, 0, 0.7319], ["O", "8j", 0.2502, 0.1703, 0.2614]], "relaxed_in": "SCAN", "starting_structure": "a calculated one from the Open Quantum Materials Database"}, "values": {"lowest_optical_vibration_at_Γ_in_cm⁻¹": 170, "highest_vibration_at_Γ_without_the_longitudinal_shift_in_cm⁻¹": 635}, "notes_on_the_results": {"notes": ["Optical vibrations at Γ in cm⁻¹, each with the element that has the largest share of its kinetic energy: 170 (92% Ir), 198 (87% Ir), 199 (90% Ir), 227 (95% Li), 227 (93% Li), 253 (63% Li), 286 (88% O), 304 (65% O), 305 (88% O), 316 (87% Li), 322 (95% Li), 347 (52% Li), 348 (86% O), 352 (60% Li), 359 (87% Li), 362 (96% Li), 371 (76% Li), 391 (69% Li), 407 (100% O), 420 (83% Li), 447 (88% Li), 462 (83% O), 466 (92% O), 507 (81% O), 511 (75% O), 515 (87% O), 528 (95% O), 528 (92% O), 535 (90% O), 542 (100% O), 552 (64% O), 555 (100% O), 635 (100% O). In a polar crystal these are the transverse frequencies.", "Each element's frequency in cm⁻¹, if one of its atoms moved in every primitive cell, all in step, with the other atoms held, as a root mean square over sites and directions: Li 352, Ir 226 and O 458. The root mean square of all the frequencies at Γ, with the three acoustic ones as zero, is 393 cm⁻¹."]}, "run_times": {"this_calculation": ["VASP, SCAN forces in one displaced cell for Γ phonons, 42 runs (24 atoms, 210 k-points, spin-polarised): 24 to 73 min each on 16 vCPUs, summing to 27 h."]}}